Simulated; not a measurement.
{"formula": "Mn3Co4Sb", "space_group": "I4/mmm", "property": "Bader charges", "method": {"name": "r²SCAN, with Bader's analysis of the density", "program": "our DFT code", "known_error": "In our tests on over 100 crystals, our DFT code's and VASP's mean charges of an element differed by 0.01 e in the median, and by about 0.3 e at most, in perchlorates, where our DFT code's match a calculation with all the electrons."}, "notes": ["A Bader charge is not an oxidation state: in a salt it's usually smaller, and in an alloy it also counts how the atoms share the space.", "Our own script averages the atoms' charges, and gives any maximum of the density on a bond between two like atoms of a non-metal or metalloid to those atoms.", "Electrons between the atoms, as in an electride, count as an atom's unless the density has a maximum there.", "The values leave out spin–orbit coupling.", "The remaining notes are on the crystal's structure and ground state.", "r²SCAN puts the magnetic metals Cr, Fe and Co too low in energy beside many of their compounds, so one that has been made can seem unstable, most of all where that element is among its competing phases.", "r²SCAN can give a metal moments that are too large, or that the real one lacks, and can choose the wrong order.", "r²SCAN's large moments on Mn made several metals' volumes over 5% too large in our tests."], "structure": {"cell": {"a": 4.117, "c": 11.693}, "sites": [["Mn", "2a", 0, 0, 0], ["Mn", "4e", 0, 0, 0.2494], ["Co", "8g", 0, 0.5, 0.1297], ["Sb", "2b", 0, 0, 0.5]], "relaxed_in": "r²SCAN", "starting_structure": "a guess, made by putting other elements into another crystal's structure, and relaxing or resizing it with learned potentials"}, "values": {"mean_charges_e": {"Mn": 0.53, "Co": -0.4, "Sb": 0.02}, "mean_basin_volumes_Å3": {"Mn": 10.8, "Co": 12.5, "Sb": 16.9}}, "ground_state": {"method": "r²SCAN", "program": "our DFT code", "energy_above_hull_meV_per_atom": 18, "magnetic_order": "ferromagnetic"}, "run_times": {"this_property": ["Our DFT code, r²SCAN single point with Bader charges (8 atoms, 864 k-points, spin-polarised): 75 s on 4 vCPUs (AMD EPYC)."]}}